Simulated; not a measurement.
{"formula": "Bi2ZnNiO6", "space_group": "P2_1/c", "property": "altermagnetism and spin splitting", "method": {"name": "r²SCAN+U (U = 2.4 eV on Ni)", "program": "The DFT code and BoltzTraP2 26.3.1", "known_error": "Its classing of a given order agreed with a second analysis for all 137 antiferromagnets in our tests, and r²SCAN overstated the largest splitting by 40% in the one metal that we set against photoemission (Yang et al., arXiv:2405.12575)."}, "notes": ["A mean splitting is over a k-mesh with points where symmetry allows no splitting, which in our tests made it typically 5% too low, and can hide most of a small one.", "The remaining notes are on the crystal's structure and ground state.", "r²SCAN+U can choose the wrong magnetic order, or give one to a crystal that really has none."], "caution": "The crystal's structure or ground state is in some doubt; see the notes after the results.", "values": {"is_altermagnet": true, "largest_spin_moment_within_a_sphere_μB": 1.66, "wave_type": "d", "mean_splitting_in_the_top_1_eV_of_filled_states_eV": 0.048, "mean_splitting_in_the_bottom_1_eV_of_empty_states_eV": 0.038, "largest_splitting_in_those_filled_states_eV": 0.274, "largest_spin_polarisation_of_a_current_percent": 33, "is_clearly_below_other_sorts_of_order": true, "best_other_order_less_best_altermagnet_meV_per_magnetic_atom": 19}, "structure": {"cell": {"a": 5.349, "b": 5.682, "c": 9.408, "beta": 123.74}, "sites": [["Bi", "4e", 0.2178, 0.058, 0.7335], ["Zn", "2a", 0, 0, 0], ["Ni", "2d", 0.5, 0, 0.5], ["O", "4e", 0.1287, 0.1788, 0.4543], ["O", "4e", 0.2339, 0.6965, 0.4198], ["O", "4e", 0.3898, 0.0646, 0.257]], "relaxed_in": "r²SCAN+U (U = 2.4 eV on Ni)", "starting_structure": "a calculated one from the Open Quantum Materials Database"}, "ground_state": {"method": "r²SCAN+U", "program": "dft", "energy_above_hull_meV_per_atom": 89, "magnetic_order": "antiferromagnetic"}, "notes_on_the_results": {"notes": ["In the calculated order, spins are parallel out to 5.35 Å, and opposed in all of the Ni–Ni pairs at 5.50 Å and in all at 5.56 Å. The real crystal's pattern can be another.", "It is an altermagnet, of d-wave type. No translation or inversion takes one spin's atoms to the other's, but a twofold screw rotation does. So the two spins' bands are split, with a sign that changes across two surfaces through Γ. Of the orders that were searched, the best that isn't an altermagnet lies 19 meV per Ni higher. That compares the best order of each sort on the structure and k-points of the search's rougher runs, and so leaves out what each gains by relaxing. An order that alternates from cell to cell is no altermagnet. For each of the 7 distinct ways to double the cell, the one that is most like this order was also run, with no atom moved from this order's own relaxed structure. The lowest of those, which alternates across the (010) planes, lies 24 meV per Ni higher. The energy that is given for the best other order counts the lowest of the doubled cells too.", "The splittings leave out spin–orbit coupling, and are between each band and the same band of the other spin at its k-point. The largest splitting found in the top 1 eV of the filled states is 0.27 eV, between −1.19 and −0.91 eV from the Fermi level, at a point near k = (0.17, 0.36, 0.13). Bands are paired in order of energy, which understates a splitting where they cross. By BoltzTraP2, at 300 K and with one relaxation time for both spins, a current is polarised by up to 33%, one way roughly along [1 3 2] and the other way roughly along [1 −3 2]. Here k is in the reciprocal axes of the conventional cell.", "The remaining notes are on the crystal's structure and ground state.", "The crystal comes out as a metal with its U, which suits insulators: a U favours moments, and an order of charges or orbitals that would open a gap can be missed."]}, "run_times": {"this_property": ["BoltzTraP2, band interpolation and Boltzmann transport for one spin (20 atoms, 5 bands, 422 irreducible k-points): 2 s on 16 vCPUs (Intel Xeon).", "r²SCAN+U single point, 8 runs (spin-polarised): from 37 s (20 atoms, 192 k-points) to 91 s (40 atoms, 96 k-points) on 16 vCPUs (AMD EPYC), summing to 8.3 min.", "Together these used 2.2 vCPU-hours."]}}